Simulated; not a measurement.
{"formula": "ZnCrTiS4", "space_group": "Imma", "property": "a calculation that gave no result", "of": {"calculation": "magnetocrystalline anisotropy", "settings": {"functional": "r2SCAN", "self-consistent": false}}, "method": {"name": "magnetocrystalline anisotropy, for the crystal as relaxed in r²SCAN", "program": "dft"}, "notes": ["The remaining notes are on the crystal's structure and ground state.", "r²SCAN can choose the wrong magnetic order, or give one to a crystal that really has none."], "caution": "The crystal's structure or ground state is in some doubt; see the notes after the results.", "structure": {"cell": {"a": 7.081, "b": 7.216, "c": 10.08}, "sites": [["Zn", "4e", 0, 0.25, 0.6279], ["Cr", "4a", 0, 0, 0], ["Ti", "4c", 0.25, 0.25, 0.25], ["S", "8h", 0, 0.012, 0.2405], ["S", "8i", 0.2301, 0.25, 0.0049]], "relaxed_in": "r²SCAN", "starting_structure": "a calculated one from the Alexandria database"}, "ground_state": {"method": "r²SCAN", "program": "dft", "energy_above_hull_meV_per_atom": 35, "magnetic_order": "antiferromagnetic", "kind_of_order_is_decided_in_this_method": false}, "notes_on_the_results": {"notes": ["The anisotropy is not settled, since the spins' response to spin–orbit coupling comes out unstable. An unstable response may be the method's fault, or the calculated collinear order may be no minimum.", "The remaining notes are on the crystal's structure and ground state.", "The magnetic order is undecided, since the lowest states are too close to rank with confidence.", "In its magnetic order, a distortion strains the crystal by up to 0.3% and shifts atoms by up to 0.04 Å, which is averaged out in the structure that is given.", "Calculated moments can open a gap as narrow as this crystal's in one that is really a metal, as r²SCAN's do in TaSe₂, though a real gap may also be wider."]}, "run_times": {"this_calculation": ["r²SCAN single point with force-theorem magnetic anisotropy, stopped by an error, 3 runs (28 atoms, 75 k-points, spin-polarised): 4.7 to 6.9 min each on 16 vCPUs (AMD EPYC), summing to 17 min."]}}